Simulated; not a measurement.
{"formula": "Sr2Ge3O8", "space_group": "C2/m", "property": "surface energy and band edges", "of": {"face": "(1 1 0)", "termination": "O, with O at 0.47 Å and SrGe at 0.67 Å beneath it as cut"}, "method": {"name": "r²SCAN on a slab, with HSE06 for the band edges that are marked so", "program": "dft", "known_error": "In our tests on ten faces, ionisation energies were on average 0.4 eV off in HSE06 and 0.8 in r²SCAN, and up to 1.1 and 1.7 too low (MgO), and seven faces' affinities 0.3 and 0.4 eV off on average, and up to 0.9 and 1.2; the surface energy is untested."}, "notes": ["The cut breaks 6.4 Ge–O (1.88 Å) and 6.4 Sr–O (2.40 Å) bonds per nm², for the two new faces together.", "The slab is bare and stoichiometric. A learned potential (PET-OMat) chose its cut and starting positions, from which r²SCAN relaxed it, with its middle held. A reconstruction may have been missed.", "The remaining notes are on the crystal's structure and ground state.", "The gap in r²SCAN is typically 20 to 30% too narrow, by our tests."], "caution": "Some of these results are doubtful; see the notes after them.", "structure": {"cell": {"a": 11.768, "b": 5.973, "c": 4.969, "beta": 109.83}, "sites": [["Sr", "4i", 0.2778, 0, 0.8312], ["Ge", "2a", 0, 0, 0], ["Ge", "4h", 0, 0.2639, 0.5], ["O", "4i", 0.0936, 0, 0.3969], ["O", "4i", 0.3983, 0, 0.5256], ["O", "8j", 0.0904, 0.218, 0.8828]], "relaxed_in": "r²SCAN", "starting_structure": "a calculated one from the Alexandria database", "slab": {"atoms": 39, "thickness_A": 15.8, "surface_cell": {"a": 4.97, "b": 6.6, "gamma": 107.6}}}, "values": {"surface_energy_J_per_m2": 0.6, "ionisation_energy_eV": 6.45, "electron_affinity_eV": 2.94, "ionisation_energy_hse06_eV": 7.29, "electron_affinity_hse06_eV": 2.62, "gap_at_face_eV": 3.51, "tensile_surface_stress_averaged_over_directions_N_per_m": 2.7, "outer_atoms_move_out_from_slab_middle_A": {"O": 0.32}}, "ground_state": {"method": "r²SCAN", "program": "dft", "energy_above_hull_meV_per_atom": 51, "magnetic_order": "none"}, "notes_on_the_results": {"notes": ["The surface energy isn't converged with thickness: a thinner slab gives 0.81 J/m².", "Relaxed in a learned potential, the crystal itself gains a little by distorting, which may have lowered this surface energy by up to 0.03 J/m².", "The surface stress isn't converged with thickness: a thinner slab gives 1.3 N/m."]}, "run_times": {"this_property": ["The learned potential PET-OMat, first guess at the structure, which DFT may not use (13 atoms): 12 s on 4 vCPUs (AMD EPYC).", "The learned potential PET-OMat, screening and relaxations of candidate slabs, 3 runs (at most 128 atoms): from 62 s (1 face) to 7.8 min (16 faces) on 16 vCPUs, summing to 10 min.", "r²SCAN relaxation in a fixed cell, 6 runs (cell with vacuum): from 12 s (26 atoms, 12 k-points, 6 steps) to 40 s (78 atoms, 9 k-points, 6 steps) on 16 vCPUs (AMD EPYC), summing to 2.4 min.", "r²SCAN single point, 6 runs (cell with vacuum): from 11 s (26 atoms, 20 k-points) to 23 s (78 atoms, 9 k-points) on 16 vCPUs (AMD EPYC), summing to 95 s.", "r²SCAN single point, 6 runs: from 9 s (13 atoms, 72 k-points) to 32 s (26 atoms, 20 k-points, cell with vacuum) on 4 vCPUs (AMD EPYC), summing to 1.8 min.", "r²SCAN single point with band energies, 3 runs (cell with vacuum): from 29 s (39 atoms, 20 k-points, bands at 28 k-points) to 1.8 min (78 atoms, 9 k-points, bands at 20 k-points) on 16 vCPUs (AMD EPYC), summing to 2.8 min.", "r²SCAN single point with band energies, 2 runs (13 atoms, bands at 1 k-point): 7 s (32 k-points) and 7 s (48 k-points) on 4 vCPUs (AMD EPYC).", "HSE06 single point with band energies (13 atoms, 32 k-points, bands at 2 k-points): 26 s on 16 vCPUs (AMD EPYC).", "HSE06 single point, 3 runs (cell with vacuum): from 1.7 min (26 atoms, 9 k-points) to 15 min (52 atoms, 4 k-points) on 16 vCPUs (AMD EPYC), summing to 19 min.", "Together these used 9.8 vCPU-hours.", "These runs were for 3 cuts of its faces together."]}}